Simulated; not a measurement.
{"formula": "La5Ru2Ge", "space_group": "I4/mcm", "property": "plasma frequency and Fermi velocity", "method": {"name": "r²SCAN", "program": "The DFT code and BoltzTraP2 26.3.1", "known_error": "In our tests on 28 metals, its plasma frequencies missed the measured ones by 13% in the median and were mostly too high, most of all in the magnets Fe and FeSn, at 1.7 and 2.6 times the measured."}, "notes": ["BoltzTraP2 interpolated the bands from 2266 irreducible k-points. The sums over the Fermi surface are at 300 K, without spin–orbit coupling. The plasma frequency is Drude's, unscreened. All electrons are taken to have one mean free path λ, which isn't calculated. Correlations that make electrons heavier are left out."], "values": {"plasma_frequency_eV": 2.36, "rms_fermi_velocity_1e5_m_per_s": 2.45, "resistivity_times_mean_free_path_1e-16_ohm_m2": 23.5, "lowest_plasma_frequency_eV": 2.25, "highest_plasma_frequency_eV": 2.42, "resistivity_times_mean_free_path_along_best_axis_1e-16_ohm_m2": 22.8, "resistivity_times_mean_free_path_along_worst_axis_1e-16_ohm_m2": 25.2}, "structure": {"cell": {"a": 7.936, "c": 13.715}, "sites": [["La", "4c", 0, 0, 0], ["La", "16l", 0.1648, 0.6648, 0.1375], ["Ru", "8h", 0.3576, 0.8576, 0], ["Ge", "4a", 0, 0, 0.25]], "relaxed_in": "r²SCAN", "starting_structure": "a calculated one from the Alexandria database"}, "ground_state": {"method": "r²SCAN", "program": "dft", "energy_above_hull_meV_per_atom": 40, "magnetic_order": "none"}, "notes_on_the_results": {"notes": ["The plasma frequency is 2.42 eV in the ab plane and 2.25 along c, with a root mean square of 2.36. On their own k-mesh, these sums have 0.96 states per eV and atom at the Fermi level.", "The resistivity times λ is 22.8 × 10⁻¹⁶ Ω m² in the ab plane and 25.2 along c, with a harmonic mean of 23.5."]}, "run_times": {"this_property": ["r²SCAN single point with band energies, 13 runs (16 atoms, 5×5×5 k-mesh): from 12 s (bands at 27 k-points) to 77 s (bands at 851 k-points) on 16 vCPUs (AMD EPYC), summing to 11 min.", "BoltzTraP2, band interpolation and Boltzmann transport, 6 runs (16 atoms): from 2 s (8 bands, 27 irreducible k-points) to 36 s (9 bands, 2,266 irreducible k-points) on 4 vCPUs (AMD EPYC), summing to 52 s.", "Together these used 2.9 vCPU-hours."]}}